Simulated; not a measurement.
{"formula": "ZrSe1.939O0.061", "space_group": "P-3m1", "property": "random alloy", "of": {"alloy": "Zr(Se1-xOx)2", "x": 0.03}, "method": {"name": "r²SCAN+rVV10 on a special quasirandom cell of 99 atoms, at 0 K and without the entropy of mixing; the gap is HSE06's without spin–orbit coupling, self-consistent on one k-point, plus what a dense mesh adds in the end members, and with degenerate band edges averaged", "program": "The DFT code, and icet 4.0 for the arrangement", "known_error": "In our tests on 150 semiconductors to which it gave 1 to 4 eV, HSE06 missed the measured gap by 0.3 eV on average, and was up to about 1 eV too narrow in ionic ones."}, "notes": ["In our tests two codes' mixing energies differed by up to 1.3 meV per atom, which here would be 0.07 eV in the interaction parameter.", "The cell holds only 2 O atoms, so it is a rough stand-in for a random alloy.", "The distances are means over each shared site's 3 nearest atoms in the structure that is given, and leave out any bond that the cell has formed since."], "caution": "Some of these results are doubtful; see the notes after them.", "structure": {"cell": {"a": 3.77, "c": 6.201}, "sites": [["Zr", "1a", 0, 0, 0], [{"Se": 0.97, "O": 0.03}, "2d", "1/3", "2/3", 0.2497]], "relaxed_in": "r²SCAN+rVV10", "starting_structure": "one between the relaxed ZrSe2 and ZrO2, both begun in the structure of ZrSe2, which is a calculated one from the Materials Project"}, "values": {"band_gap_eV": 1.06, "band_gap_with_spin_orbit_eV": 0.92, "gap_type": "indirect", "valence_top_at": "Γ", "conduction_bottom_at": "L", "least_direct_gap_at_the_points_calculated_eV": 2.17, "gaps_to_the_conduction_edge_at_other_points_eV": {"M": 1.2}, "bowing_at_this_x_eV": null, "end_members_gaps_in_this_structure_eV": {"ZrSe2": 0.96, "ZrO2": 5.53}, "mixing_energy_meV_per_atom": 6.3, "interaction_parameter_eV_per_shared_site": 0.32, "formation_energy_eV_per_atom": -1.622, "density_g_per_cm3": 5.34, "volume_Å3_per_atom": 25.44, "volume_above_vegards_law_percent": 1.0, "mean_lengths_of_the_given_structures_bonds_Å": {"Zr–Se": 2.69, "Zr–O": 2.12}}, "ground_state": {"method": "r²SCAN+rVV10", "program": "dft", "energy_above_hull_meV_per_atom": 16}, "notes_on_the_results": {"notes": ["The cell didn't keep the structure that is given, since its atoms moved up to 0.9 Å from their sites, so its values are those of a distorted form.", "The gap with spin–orbit coupling is HSE06's, less the 0.14 eV that the coupling takes from r²SCAN+rVV10's gap in this cell.", "The bowing has no value, since the cell left the end members' symmetry. Taken as they stand, the gaps would give 2.31 eV.", "That figure is of the gap from Γ to L, which is 0.96 eV in ZrSe2 and 6.46 in ZrO2.", "Among measured and predicted phases the hull is of ZrSe2 (P-3m1) and ZrO2 (P2_1/c), and lies 10 meV per atom below the end members in this structure, from which the mixing energy is taken.", "The structure is the supercell's average, in ZrSe2's symmetry, and the atoms lie up to 0.92 Å from its sites. A learned potential took the relaxation's first steps, and DFT finished it.", "The formation energy is relative to ω-Zr (lower in r²SCAN+rVV10 than its usual form), trigonal Se and O₂ molecules."]}, "run_times": {"this_property": ["r²SCAN+rVV10 single point, 2 runs (3 atoms): 4 s (144 k-points, spin-polarised) and 4 s (576 k-points) on 4 vCPUs (Intel Xeon).", "r²SCAN+rVV10 relaxation, 2 runs (3 atoms): 7 s (576 k-points, 2 steps) and 8 s (288 k-points, 7 steps) on 4 vCPUs (Intel Xeon).", "r²SCAN+rVV10 single point with band energies, 3 runs (3 atoms, 320 k-points): from 3 s (bands at 12 k-points) to 7 s (bands at 190 k-points) on 4 vCPUs (Intel Xeon), summing to 14 s.", "The learned potential PET-MAD, first guess at the structure, which DFT may not use (3 atoms): 12 s on 4 vCPUs (AMD EPYC).", "r²SCAN+rVV10 single point, 4 runs (3 atoms): from 7 s (240 k-points, spin-polarised) to 13 s (264 k-points) on 4 vCPUs (Intel Xeon), summing to 35 s.", "r²SCAN+rVV10 relaxation, 4 runs (3 atoms): from 6 s (144 k-points, 6 steps) to 14 s (972 k-points, 2 steps) on 4 vCPUs, summing to 38 s.", "r²SCAN+rVV10 relaxation (99 atoms, 2×2×2 k-mesh, 7 steps): 2.5 min on 16 vCPUs (AMD EPYC).", "r²SCAN+rVV10 single point with band energies, 5 runs (3 atoms): from 3 s (240 k-points, bands at 55 k-points) to 10 s (240 k-points, bands at 194 k-points) on 4 vCPUs, summing to 30 s.", "r²SCAN+rVV10 single point with band energies (99 atoms, 1 k-point, bands at 11 k-points): 89 s on 16 vCPUs (AMD EPYC).", "The learned potential PET-MAD, relaxations of the shaken end members, with the choice of their supercell (99 atoms): 64 s on 4 vCPUs (AMD EPYC).", "HSE06 single point with band energies, 4 runs (3 atoms, bands at 10 k-points): from 6 s (144 k-points) to 23 s (33 k-points) on 16 vCPUs, summing to 48 s.", "icet and the learned potential PET-MAD, search for a special quasirandom structure, and its relaxation to start DFT from (99 atoms): 38 s on 4 vCPUs (Intel Xeon).", "r²SCAN+rVV10+SOC single point with band energies, 2 runs (3 atoms, 33 k-points, bands at 10 k-points): 8 to 13 s each on 4 vCPUs (Intel Xeon).", "r²SCAN+rVV10+SOC single point with band energies (99 atoms, 1 k-point, bands at 2 k-points): 3.8 min on 16 vCPUs (Intel Xeon).", "HSE06 single point with unfolded bands (99 atoms, 1 k-point, bands at 5 k-points): 2.7 h on 32 vCPUs (Intel Xeon).", "Together these used 88 vCPU-hours.", "Its runs, timed or not, include those on its pure end members."]}}